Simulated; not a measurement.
{"formula": "Mn3SnCl8", "space_group": "R-3m", "property": "refractive index and optical absorption", "method": {"name": "r²SCAN+U+rVV10 by independent particles, moved to HSE06's gap, without excitons, local fields, phonons or spin–orbit coupling", "program": "dft", "known_error": "We have no test on magnets, and in our tests on 54 other crystals with direct gaps over 1.2 eV, it missed the refractive index measured below the gap by 3% on average."}, "notes": ["In a magnet one shift for all transitions is crude, and those within an ion's own shell, which colour many such crystals, are missing. Local fields would lower the index and the absorption most for light polarised perpendicular to its layers. In our tests on four layered semiconductors, that index less the one within the layers was 0.2 to 0.6 too high, so a large birefringence may be half the real one, and a small one many times too small or of the wrong sign.", "The onsets share the error of HSE06's gap. We have no test on such magnets, and in our tests on 44 magnetic insulators of 3d metals HSE06 missed the measured gap by 0.7 eV on average.", "The remaining notes are on the crystal's structure and ground state.", "In our tests on five chlorides and bromides, the gap in r²SCAN with a U was up to 1.5 eV too narrow.", "r²SCAN+U+rVV10 can choose the wrong magnetic order, or give one to a crystal that really has none."], "caution": "The crystal's structure or ground state is in some doubt; see the notes after the results.", "values": {"refractive_index_at_long_wavelengths": 1.92, "electronic_permittivity": 3.67, "refractive_index_at_589_nm": 1.97, "refractive_index_at_589_nm_by_polarisation": {"across c": 2.0, "along c": 1.91}, "birefringence_at_long_wavelengths": 0.083, "birefringence_at_589_nm": 0.091, "abbe_number": 25, "onset_of_direct_absorption_at_1_per_μm_eV": 4.35, "onset_above_band_gap_eV": 0.36, "onset_of_direct_absorption_at_10_per_μm_eV": 4.56, "direct_absorption_at_589_nm_per_μm": 0, "efficiency_of_an_ideal_solar_cell_0.5_μm_thick_by_direct_absorption_percent": 0.0}, "structure": {"cell": {"a": 7.689, "c": 17.307}, "sites": [["Mn", "9d", 0.5, 0, 0.5], ["Sn", "3b", 0, 0, 0.5], ["Cl", "6c", 0, 0, 0.2467], ["Cl", "18h", 0.1521, 0.8479, 0.0856]], "relaxed_in": "r²SCAN+U+rVV10 (U = 1.7 eV on Mn)", "starting_structure": "a calculated one from the Alexandria database"}, "ground_state": {"method": "r²SCAN+U+rVV10", "program": "dft", "energy_above_hull_meV_per_atom": 47, "magnetic_order": "antiferromagnetic", "kind_of_order_is_decided_in_this_method": false}, "notes_on_the_results": {"notes": ["Every transition is moved up by 0.68 eV, which makes the least direct gap 4.11 eV, as in HSE06. The band gap in HSE06 is 3.99 eV, and without phonons nothing is absorbed between the two.", "The transition across r²SCAN+U+rVV10's least direct gap is forbidden or nearly so: its Kane energy 2|p|²/m is under 0.01 eV. The first transition at that point whose mean Kane energy is 1 eV or more lies 1.18 eV higher.", "Some polarisation reaches 1 per μm at 4.35 eV, and at 4.45 eV all of them do, a spread of 0.10 eV. By axis, it is first reached at 4.35 eV across c and 4.45 eV along c.", "Up to 11 eV, the mean ε₂, smoothed by 0.1 eV, has peaks of 1.9 at 4.8 eV, 3.4 at 5.5 eV, 5.2 at 7.4 eV and 4.3 at 8.6 eV.", "The remaining notes are on the crystal's structure and ground state.", "The crystal's relaxation began in space group C2/m with 12 atoms in the primitive cell, and ended within 0.03 Å of the higher symmetry of space group R-3m.", "The magnetic order is undecided, since the lowest states are too close to rank with confidence.", "The gap depends on the order: in r²SCAN+U+rVV10 and on the same k-points, another state, with a net moment of 15.0 μB per formula unit, has a gap that is 0.10 eV narrower."]}, "run_times": {"this_property": ["HSE06 single point with band energies (24 atoms, 15 k-points, bands at 7 k-points, spin-polarised): 2.7 min on 16 vCPUs (Intel Xeon).", "r²SCAN+U+rVV10 single point with independent-particle optics (24 atoms, 72 k-points, 36-point k-mesh for the optics, 253 bands, k·p interpolation between the k-points, spin-polarised): 2.5 min on 16 vCPUs (Intel Xeon).", "r²SCAN+U+rVV10 single point with independent-particle optics (24 atoms, 72 k-points, 1 k-point for the optics, 78 empty bands, spin-polarised): 62 s on 16 vCPUs (Intel Xeon).", "Together these used 99 vCPU-minutes."]}}